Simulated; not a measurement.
{"formula": "Ga4As3N", "space_group": "P-43m", "property": "surface energy and work function", "of": {"face": "(1 1 1)", "terminations": ["half a plane of Ga, with 3 Ga at 0.34 Å beneath it as cut", "half a plane of Ga, with As3N at 2.07 Å beneath it as cut"]}, "method": {"name": "r²SCAN on a slab", "program": "dft", "known_error": "In our r²SCAN tests, work functions were 0.2 eV too low on average and up to 0.7 (37 faces of 16 crystals), and five elements' mean surface energies within 21% of measurement; compounds' are untested."}, "notes": ["The surface stress is rough: in our test on one face of a metal, it went from 0.8 to 1.9 N/m with the mesh and the thickness.", "The cut leaves half of one plane on each side, and a face that ends in a whole plane can have very different values.", "The cut breaks 9.0 Ga–As (2.42 Å) and 1.0 Ga–N (2.07 Å) bonds per nm², for the two new faces together.", "The slab's two sides differ, so its energy and stress are their means, and any pair of numbers is in the order of the terminations.", "The slab is bare and stoichiometric. A learned potential (PET-OMat) chose its cut and starting positions, from which r²SCAN relaxed it, with its middle held. A reconstruction may have been missed, and no other thickness was tried."], "caution": "The crystal's structure or ground state is in some doubt; see the notes after the results.", "structure": {"cell": {"a": 5.374}, "sites": [["Ga", "4e", 0.2226, 0.2226, 0.2226], ["As", "3c", 0, 0.5, 0.5], ["N", "1a", 0, 0, 0]], "relaxed_in": "r²SCAN", "starting_structure": "an ordered model of a disordered alloy, made by putting other elements into a structure from the Materials Project or the Crystallography Open Database and relaxing it with the learned potential PET-OMat", "slab": {"atoms": 64, "thickness_A": 12.4, "surface_cell": {"a": 7.6, "b": 13.16, "gamma": 90.0}}}, "values": {"mean_surface_energy_J_per_m2": 0.91, "work_function_eV": [3.93, 5.63], "mean_tensile_surface_stress_averaged_over_directions_N_per_m": 1.5, "outer_atoms_move_out_from_slab_middle_A": [{"Ga": -0.93}, {"Ga": -0.26}]}, "ground_state": {"method": "r²SCAN", "program": "dft", "energy_above_hull_meV_per_atom": 221, "magnetic_order": "none"}, "notes_on_the_results": {"notes": ["Another cut of this face gives 0.9 J/m², as the mean of its two sides.", "The remaining notes are on the crystal's structure and ground state.", "The ground state's bands, in r²SCAN, touch or overlap only slightly, and that functional can close a real gap."]}, "run_times": {"this_property": ["The learned potential PET-OMat, first guess at the structure, which DFT may not use (8 atoms): 9 s on 4 vCPUs (AMD EPYC).", "The learned potential PET-OMat, screening and relaxations of candidate slabs, 3 runs (at most 112 atoms): from 64 s (1 face) to 4.4 min (9 faces) on 16 vCPUs, summing to 6.6 min.", "r²SCAN relaxation in a fixed cell (24 atoms, 35 k-points, cell with vacuum, 4 steps): 4 s on one H100 GPU.", "r²SCAN relaxation in a fixed cell, 3 runs (cell with vacuum): from 34 s (32 atoms, 25 k-points, 6 steps) to 3.2 min (64 atoms, 15 k-points, 7 steps) on 16 vCPUs (AMD EPYC), summing to 6.8 min.", "r²SCAN single point, 6 runs: from 24 s (32 atoms, 64 k-points, cell with vacuum) to 2.9 min (64 atoms, 40 k-points, cell with vacuum) on 16 vCPUs (AMD EPYC), summing to 9.1 min.", "r²SCAN single point, 2 runs (8 atoms): 70 s (1,344 k-points) and 1.7 min (1,584 k-points) on 4 vCPUs.", "r²SCAN single point with band energies, 2 runs (cell with vacuum): 76 s (24 atoms, 88 k-points, bands at 22 k-points) and 3.1 min (48 atoms, 66 k-points, bands at 18 k-points) on 16 vCPUs (AMD EPYC).", "Together these used 7.4 vCPU-hours and 4 s of an H100.", "These runs were for 4 cuts of its faces together."]}}